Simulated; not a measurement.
{"formula": "Ag(C4H4N2)(NO2)", "space_group": "C2/c", "property": "dielectric response", "method": {"name": "r²SCAN perturbation theory for the field, and r²SCAN+rVV10 finite displacements for the vibrations, at 0 K", "program": "dft", "known_error": "In our tests against measurements, in r²SCAN, electronic permittivities under 5, in transition metals' compounds, were typically 10% off (4 crystals), and static ones under 20 were 4% off (85, mostly measured at room temperature), but no tested crystal was molecular or hydrogen-bonded."}, "notes": ["Harmonic stretches of bonds to H lie several per cent above the real ones.", "Any group that turns in the real crystal, and would add to the static permittivity, is held here in one orientation.", "The indices and the reflectance, at normal incidence, hold well below the gap and above the vibrations, and the polarisability is by Clausius and Mossotti's relation. A single permittivity is a mean over directions, and the single index and the reflectance follow from the mean electronic permittivity. The principal indices are listed lowest first, and the birefringence is their spread.", "Tensors have x along a and y in the plane of a and b, and a Born tensor is that of the atom at its site's listed position, with a row for each direction of the field. An element's sites are numbered in the structure's order.", "The listed frequencies are harmonic, at Γ and transverse, with each degenerate set given once. Stability away from Γ wasn't calculated.", "The remaining notes are on the crystal's structure and ground state.", "Another structure of this formula may hold other molecules, as an isomer does, and then isn't a form of the same compound.", "r²SCAN+rVV10 puts Cu's and Ag's filled d levels too high, so such a compound's gap is typically 0.6 to 1.1 eV too narrow, and can close."], "caution": "The crystal's structure or ground state is in some doubt; see the notes after the results.", "structure": {"cell": {"a": 12.072, "b": 7.891, "c": 6.026, "beta": 96.54}, "sites": [["Ag", "4e", 0, 0.035, 0.25], ["C", "8f", 0.1676, 0.335, 0.3814], ["C", "8f", 0.242, 0.0815, 0.5049], ["O", "8f", 0.0736, 0.2503, 0.8648], ["N", "4e", 0, 0.6651, 0.25], ["N", "8f", 0.1598, 0.1663, 0.3865], ["H", "8f", 0.101, 0.4051, 0.2865], ["H", "8f", 0.2359, 0.0554, 0.0088]], "relaxed_in": "r²SCAN+rVV10", "starting_structure": "a measured one from the Crystallography Open Database"}, "values": {"static_permittivity": 5.33, "electronic_permittivity": 3.31, "ionic_permittivity": 2.02, "refractive_index": 1.82, "principal_refractive_indices": [1.611, 1.886, 1.942], "birefringence": 0.331, "reflectance_below_the_gap": 0.084, "electronic_polarisability_Å3_per_formula_unit": 14.8, "static_permittivity_tensor": [[4.95, 0, 0.46], [0, 4.21, 0], [0.46, 0, 6.84]], "electronic_permittivity_tensor": [[3.29, 0, 0.58], [0, 3.56, 0], [0.58, 0, 3.08]], "born_charges_e": [{"site": "Ag", "mean": 1.09, "tensor": [[1.08, 0, 0.06], [0, 1.21, 0], [0.09, 0, 0.99]]}, {"site": "C1", "mean": 0.08, "tensor": [[0.2, 0.24, 0.01], [-0.42, -0.19, -0.35], [0.14, 0.17, 0.21]]}, {"site": "C2", "mean": 0.07, "tensor": [[-0.01, -0.25, -0.16], [0.57, 0.25, 0.33], [-0.18, -0.15, -0.04]]}, {"site": "O", "mean": -1.03, "tensor": [[-1.26, 0.64, -0.64], [-0.18, -0.55, -0.08], [-0.67, 0.67, -1.28]]}, {"site": "N1", "mean": 0.78, "tensor": [[1.43, 0, 1.28], [0, -0.42, 0], [1.32, 0, 1.34]]}, {"site": "N2", "mean": -0.38, "tensor": [[-0.51, -0.1, 0.08], [-0.21, -0.22, -0.08], [0.02, -0.09, -0.4]]}, {"site": "H1", "mean": 0.19, "tensor": [[0.15, -0.09, 0.02], [-0.06, 0.27, 0.01], [0, -0.03, 0.14]]}, {"site": "H2", "mean": 0.14, "tensor": [[0.17, -0.03, 0.02], [0.04, 0.05, 0.02], [-0.01, -0.01, 0.19]]}], "infrared_active_frequencies_cm-1": [43, 78, 95, 96, 113, 114, 122, 156, 190, 201, 225, 302, 371, 381, 441, 441, 832, 833, 842, 1012, 1016, 1060, 1064, 1102, 1112, 1148, 1154, 1257, 1262, 1264, 1316, 1442, 1444, 1511, 1514, 3174, 3179, 3189, 3191], "permittivity_that_each_adds": [0.96, 0.39, 0.03, 0.0, 0.0, 0.1, 0.13, 0.0, 0.01, 0.18, 0.01, 0.04, 0.0, 0.0, 0.04, 0.0, 0.01, 0.0, 0.0, 0.0, 0.0, 0.01, 0.0, 0.0, 0.0, 0.01, 0.0, 0.06, 0.0, 0.01, 0.0, 0.0, 0.01, 0.0, 0.0, 0.0, 0.0, 0.0, 0.0], "other_optical_frequencies_cm-1": [65, 67, 69, 78, 90, 98, 123, 136, 144, 157, 168, 176, 199, 211, 317, 650, 650, 708, 711, 772, 776, 843, 946, 949, 1004, 1012, 1047, 1050, 1239, 1249, 1268, 1316, 1368, 1374, 1561, 1562, 1623, 1624, 3176, 3177, 3192, 3195], "highest_polar_longitudinal_frequency_cm-1": 3191}, "ground_state": {"method": "r²SCAN+rVV10", "program": "dft", "energy_above_hull_meV_per_atom": 469, "magnetic_order": "none"}, "notes_on_the_results": {"notes": ["Of the 2.02 that the ions add to the mean permittivity, 0.96 comes from the vibration at 43 cm⁻¹ (kinetic energy 51% Ag, 17% N, 17% O and 14% C), 0.39 from that at 78 cm⁻¹ (36% O, 29% N, 23% Ag and 11% C) and 0.18 from that at 201 cm⁻¹ (47% O, 22% N and 22% Ag). The polar vibrations' mean frequency, weighted by what each adds and taken over inverse squares, is 58 cm⁻¹.", "The lowest optical vibration's kinetic energy is 51% Ag, 17% N, 17% O and 14% C, and the highest one's 91% H.", "The structure's symmetry forbids piezoelectricity.", "The remaining notes are on the crystal's structure and ground state.", "Its volume ends 7% smaller than in the measured structure from which it began.", "Another structure of this formula, a measured one (COD 7201960) in space group Pca2_1, lies 219 meV per atom below the crystal."]}, "run_times": {"this_property": ["r²SCAN+rVV10 finite-difference Γ-point phonons with their ground state (28 atoms, 60 k-points): 2.4 min on 16 vCPUs (AMD EPYC).", "r²SCAN DFPT permittivity and Born charges with their ground state (28 atoms, 60 k-points, further k-points of its own for the field's response): 37 s on 16 vCPUs (AMD EPYC).", "Together these used 47 vCPU-minutes."]}}